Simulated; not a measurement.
{"material": "CrP₂ on 4H-SiC(000-1)", "family": "contacts to silicon carbide", "design": {"semiconductor": "4H-SiC", "face": "(000-1)", "contact": "CrP2"}, "name": "CrP₂ on 4H-SiC(000-1)", "semiconductor": "4H-SiC", "semiconductor_face": "(000-1)", "contact": "CrP2", "contact_structure": "relaxed from COD 2107004", "contact_space_group": "C2/m", "spin": "none, so any magnetic order is left out", "terminating_element": null, "segregated_element": null, "method": "Periodic cells of alternating semiconductor and contact, each with two interfaces and its own orientation of the contact, which takes the strain. The learned potential PET-MAD chose each cell's endings and arrangement. Our DFT code then relaxed all but the semiconductor's middle in r²SCAN (PAW, 480 eV). A barrier joins r²SCAN's Fermi level to the bulk's HSE06 band edges through the electrostatic potential in that middle, with spin–orbit coupling in the valence edge. It is the named face's, and the interface energy is the mean of that face's and the opposite one's. The interface energy is against the bulk semiconductor and the strained contact, whose strain energy is the learned potential's, at the chemical potentials given, which are in the middle of any range that is left free, and against the pure element for any added atoms. That with no reservoir has each cell at the potentials that favour it least, of those that the two crystals allow. A relaxation has settled once its forces are under 0.12 eV/Å and the next step promises under 0.03 eV, or once they are under 0.35 eV/Å and two steps have gained under 0.03 eV.", "check_against_measurements": {"summary": "This method failed its comparison with measurements on such contacts. Against 8 published barriers of cleanly laid or reacted contacts on bare 6H-SiC, it was 0.39 eV off (root mean square), and 0.18 eV too high on average. Seven more, on oxygen-covered 3C-SiC, were 0.71 eV too low. Over all 15, the difference between two contacts was 0.51 eV off, which is worse than the 0.41 eV of predicting none, and had the right sign in only 12 of 23 pairs that differ by 0.2 eV or more. Most compounds, and interface energies, are unchecked. The calculated gaps are 0.11 to 0.14 eV under the measured ones in Hara's thesis (Kyoto University). So these values are this method's, and aren't known to be a real contact's.", "properties": {}}, "notes": ["on this polar face the barrier is rough, as the potential's slope in the semiconductor's middle is followed in a straight line to the face", "every interface is clean and at 0 K; the search lets the outer 3 to 4 Å of each crystal mix, which for a reactive metal can take up most or all of the contact, as that may be only 11 Å thick", "the search is short and can miss the lowest arrangement, and the barriers have no image lowering or band bending", "the k-mesh is shifted to leave out the zone's centre, so states at a band's very edge aren't sampled; a negative barrier means that the Fermi level lies in the band, and its size is rough", "VASP supplied the band edges' small steps from the k-mesh to the true extrema, and the spin–orbit shift", "the search could add or remove outer atoms, so the element that meets the contact needn't be the one that usually ends this face"], "electron_barrier_eV": 1.36, "hole_barrier_eV": 1.78, "hse06_band_gap_eV": 3.14, "interface_energy_J_per_m2": 1.81, "interface_energy_with_no_reservoir_J_per_m2": 2.24, "values_are": "means over the cells", "cells_without_a_result": 0, "barrier_standard_error_eV": 0.19, "barrier_standard_error_is": "from the 0.27 eV by which such a contact's cells usually scatter", "chemical_potentials_against_the_elements_eV": {"Si": -0.36, "C": -0.36, "Cr": -0.66, "P": -0.33}, "cells": [{"contact_face": "(001)", "contact_strains_percent": [0.1, -6.3], "area_angstrom2": 57.4, "formula": "C56Cr30P57Si63", "electron_barrier_eV": 1.41, "hole_barrier_eV": 1.72, "interface_energy_J_per_m2": 1.69, "rough_electron_barrier_at_the_opposite_face_eV": 0.43, "k_mesh": [4, 4, 1], "largest_force_eV_per_angstrom": 0.101, "relaxation_settled": true, "thickest_mixed_layer_angstrom": 0.0, "contact_atoms": 87, "contact_atoms_over_3.6_angstrom_from_the_semiconductors": 66, "structure_from_the_learned_potential": {"lattice_angstrom": [[6.152, 5.327, 0.0], [-7.689, 2.664, 0.0], [5.073, 0.593, 40.657]], "species": ["P", "P", "P", "P", "P", "Cr", "Cr", "Cr", "Cr", "Cr", "P", "P", "P", "P", "P", "P", "P", "Si", "Si", "Si", "Si", "Si", "Si", "Si", "C", "C", "C", "C", "C", "C", "C", "Si", "Si", "Si", "Si", "Si", "Si", "Si", "C", "C", "C", "C", "C", "C", "C", "Si", "Si", "Si", "Si", "Si", "Si", "Si", "C", "C", "C", "C", "C", "C", "C", "Si", "Si", "Si", "Si", "Si", "Si", "Si", "C", "C", "C", "C", "C", "C", "C", "Si", "Si", "Si", "Si", "Si", "Si", "Si", "C", "C", "C", "C", "C", "C", "C", "Si", "Si", "Si", "Si", "Si", "Si", "Si", "C", "C", "C", "C", "C", "C", "C", "Si", "Si", "Si", "Si", "Si", "Si", "Si", "C", "C", "C", "C", "C", "C", "C", "Si", "Si", "Si", "Si", "Si", "Si", "Si", "C", "C", "C", "C", "C", "C", "C", "Si", "Si", "Si", "Si", "Si", "Si", "Si", "Cr", "Cr", "Cr", "Cr", "Cr", "P", "P", "P", "P", "P", "P", "P", "P", "P", "P", "Cr", "Cr", "Cr", "Cr", "Cr", "P", "P", "P", "P", "P", "P", "P", "P", "P", "P", "Cr", "Cr", "Cr", "Cr", "Cr", "P", "P", "P", "P", "P", "P", "P", "P", "P", "P", "Cr", "Cr", "Cr", "Cr", "Cr", "P", "P", "P", "P", "P", "P", "P", "P", "P", "P", "Cr", "Cr", "Cr", "Cr", "Cr", "P", "P", "P", "P", "P"], "cartesian_positions_angstrom": [[-0.262, 1.641, -15.013], [3.762, 3.292, -14.961], [-2.113, 3.838, -14.944], [-6.035, 2.125, -14.941], [1.953, 5.438, -14.885], [-3.764, 2.327, -14.349], [-5.8, 4.303, -14.263], [0.088, 3.806, -14.247], [4.23, 5.558, -14.238], [-1.659, 6.024, -14.19], [-1.771, 2.314, -12.896], [-7.617, 2.71, -12.856], [0.024, 5.466, -12.659], [-4.369, 3.598, -12.595], [1.538, 3.157, -12.59], [3.305, 4.502, -12.45], [-3.018, 5.382, -12.382], [-1.535, 7.988, -10.464], [-1.581, 2.623, -10.463], [-4.602, 2.748, -10.427], [-0.022, 5.34, -10.417], [1.514, 2.699, -10.358], [3.093, 5.264, -10.34], [-3.025, 5.33, -10.204], [1.548, 6.24, -9.868], [-6.172, 3.567, -9.828], [-1.529, 0.869, -9.818], [-0.051, 3.554, -9.816], [-1.498, 6.258, -9.733], [-3.055, 3.53, -9.737], [3.066, 3.518, -9.678], [1.543, 6.228, -7.903], [-6.155, 3.558, -7.888], [-0.023, 3.558, -7.886], [-1.53, 0.883, -7.885], [-1.519, 6.236, -7.841], [-3.069, 3.537, -7.841], [3.067, 3.544, -7.811], [-0.001, 1.781, -7.277], [1.519, 4.451, -7.274], [0.018, 7.118, -7.264], [-3.069, 1.762, -7.265], [-1.541, 4.449, -7.251], [4.618, 4.444, -7.248], [-4.617, 4.425, -7.246], [0.0, 1.779, -5.356], [1.53, 4.447, -5.355], [-4.616, 4.435, -5.343], [4.617, 4.445, -5.343], [-3.074, 1.77, -5.351], [-1.537, 4.443, -5.345], [0.008, 7.11, -5.35], [-6.155, 3.554, -4.726], [3.073, 3.554, -4.733], [-3.075, 3.549, -4.728], [-1.533, 6.219, -4.728], [-1.535, 0.891, -4.727], [-0.0, 3.552, -4.729], [1.539, 6.217, -4.727], [-6.152, 3.552, -2.832], [3.076, 3.552, -2.832], [-3.076, 3.552, -2.832], [-1.538, 6.215, -2.832], [-1.538, 0.888, -2.832], [0.0, 3.552, -2.832], [1.538, 6.215, -2.832], [-4.614, 2.664, -2.209], [-3.076, 5.327, -2.209], [-1.538, 2.664, -2.209], [0.0, 5.327, -2.209], [0.0, 0.0, -2.209], [1.538, 2.664, -2.209], [3.076, 5.327, -2.209], [-4.614, 2.664, -0.315], [-3.076, 5.327, -0.315], [-1.538, 2.664, -0.315], [0.0, 5.327, -0.315], [0.0, 0.0, -0.315], [1.538, 2.664, -0.315], [3.076, 5.327, -0.315], [-6.152, 3.552, 0.315], [3.076, 3.552, 0.315], [-3.076, 3.552, 0.315], [-1.538, 6.215, 0.315], [-1.538, 0.888, 0.315], [0.0, 3.552, 0.315], [1.538, 6.215, 0.315], [-6.152, 3.552, 2.203], [3.076, 3.552, 2.203], [-3.076, 3.552, 2.203], [-1.538, 6.215, 2.203], [-1.538, 0.888, 2.203], [0.0, 3.552, 2.203], [1.538, 6.215, 2.203], [0.0, 1.776, 2.826], [1.538, 4.44, 2.826], [-4.614, 4.44, 2.826], [4.614, 4.44, 2.826], [-3.076, 1.776, 2.826], [-1.538, 4.44, 2.826], [0.0, 7.103, 2.826], [0.005, 1.771, 4.721], [1.542, 4.452, 4.726], [-4.62, 4.438, 4.724], [4.607, 4.436, 4.709], [-3.076, 1.771, 4.715], [-1.541, 4.433, 4.702], [0.012, 7.11, 4.73], [-6.148, 3.556, 5.4], [3.069, 3.55, 5.368], [-3.083, 3.54, 5.341], [-1.537, 6.211, 5.308], [-1.54, 0.88, 5.345], [0.003, 3.554, 5.33], [1.551, 6.23, 5.404], [-1.542, 6.202, 7.161], [0.001, 3.566, 7.194], [-3.084, 3.527, 7.218], [-1.536, 0.87, 7.223], [3.065, 3.534, 7.263], [-6.161, 3.566, 7.315], [1.557, 6.241, 7.33], [-3.065, 5.283, 7.793], [-1.532, 2.652, 7.801], [-0.005, 5.351, 7.815], [-1.551, 7.955, 7.829], [3.101, 5.309, 7.918], [1.498, 2.697, 7.923], [-4.609, 2.71, 7.998], [-1.334, 2.791, 9.638], [-2.849, 5.27, 9.647], [-1.799, 7.632, 9.649], [-0.189, 5.287, 9.674], [3.36, 5.034, 9.815], [1.223, 2.923, 9.838], [-4.578, 3.092, 9.946], [-4.502, 5.357, 11.367], [-0.764, 1.18, 11.386], [1.438, 4.847, 11.436], [-0.39, 7.024, 11.441], [-2.634, 3.309, 11.484], [-4.319, 1.722, 11.934], [-6.207, 3.881, 11.977], [-2.198, 5.509, 12.093], [-0.375, 3.39, 12.093], [3.667, 4.958, 12.15], [-2.092, 1.871, 13.234], [-1.738, 7.738, 13.242], [1.912, 3.446, 13.244], [-3.953, 3.998, 13.251], [0.1, 5.603, 13.251], [-5.661, 2.476, 13.934], [-3.515, 6.205, 13.944], [0.165, 1.956, 13.942], [2.336, 5.658, 13.954], [-1.681, 4.094, 13.958], [3.798, 5.08, 15.59], [-0.211, 3.49, 15.585], [-4.198, 1.883, 15.573], [-2.046, 5.623, 15.592], [-6.05, 4.016, 15.568], [-0.748, 1.15, 15.965], [1.405, 4.872, 15.971], [-2.599, 3.28, 15.969], [-0.434, 7.014, 15.961], [-4.443, 5.405, 15.974], [2.865, 4.276, 17.619], [-1.135, 2.679, 17.617], [1.019, 6.408, 17.616], [-2.981, 4.811, 17.618], [-6.977, 3.213, 17.615], [1.115, 2.758, 18.297], [-2.886, 1.163, 18.295], [-0.73, 4.89, 18.295], [-4.73, 3.293, 18.296], [-2.576, 7.023, 18.297], [1.534, 4.99, 19.494], [-2.463, 3.391, 19.494], [-0.31, 7.12, 19.491], [-4.309, 5.522, 19.496], [-0.617, 1.26, 19.493], [-0.216, 3.472, 20.174], [-4.217, 1.876, 20.175], [-2.062, 5.603, 20.172], [-6.06, 4.004, 20.177], [3.78, 5.073, 20.174], [-2.752, 1.283, 21.818], [-0.598, 5.006, 21.821], [-4.593, 3.413, 21.821], [-2.449, 7.136, 21.819], [1.245, 2.873, 21.825], [-1.142, 2.663, 22.2], [1.004, 6.404, 22.202], [-2.984, 4.8, 22.202], [-6.989, 3.19, 22.202], [2.844, 4.276, 22.202], [2.466, 5.821, 23.853], [-1.519, 4.195, 23.842], [-5.523, 2.606, 23.862], [-3.381, 6.343, 23.84], [0.317, 2.052, 23.839], [0.713, 4.29, 24.544], [-3.265, 2.682, 24.552], [-1.137, 6.414, 24.561], [-5.113, 4.821, 24.502], [4.723, 5.87, 24.554]]}, "structure_relaxed_in_r2scan": {"lattice_angstrom": [[6.152, 5.327, 0.0], [-7.689, 2.664, 0.0], [4.957, 0.521, 40.659]], "species": ["P", "P", "P", "P", "P", "Cr", "Cr", "Cr", "Cr", "Cr", "P", "P", "P", "P", "P", "P", "P", "Si", "Si", "Si", "Si", "Si", "Si", "Si", "C", "C", "C", "C", "C", "C", "C", "Si", "Si", "Si", "Si", "Si", "Si", "Si", "C", "C", "C", "C", "C", "C", "C", "Si", "Si", "Si", "Si", "Si", "Si", "Si", "C", "C", "C", "C", "C", "C", "C", "Si", "Si", "Si", "Si", "Si", "Si", "Si", "C", "C", "C", "C", "C", "C", "C", "Si", "Si", "Si", "Si", "Si", "Si", "Si", "C", "C", "C", "C", "C", "C", "C", "Si", "Si", "Si", "Si", "Si", "Si", "Si", "C", "C", "C", "C", "C", "C", "C", "Si", "Si", "Si", "Si", "Si", "Si", "Si", "C", "C", "C", "C", "C", "C", "C", "Si", "Si", "Si", "Si", "Si", "Si", "Si", "C", "C", "C", "C", "C", "C", "C", "Si", "Si", "Si", "Si", "Si", "Si", "Si", "Cr", "Cr", "Cr", "Cr", "Cr", "P", "P", "P", "P", "P", "P", "P", "P", "P", "P", "Cr", "Cr", "Cr", "Cr", "Cr", "P", "P", "P", "P", "P", "P", "P", "P", "P", "P", "Cr", "Cr", "Cr", "Cr", "Cr", "P", "P", "P", "P", "P", "P", "P", "P", "P", "P", "Cr", "Cr", "Cr", "Cr", "Cr", "P", "P", "P", "P", "P", "P", "P", "P", "P", "P", "Cr", "Cr", "Cr", "Cr", "Cr", "P", "P", "P", "P", "P"], "cartesian_positions_angstrom": [[-0.226, 1.657, -15.036], [3.764, 3.268, -14.994], [-2.084, 3.851, -14.973], [-6.01, 2.12, -14.982], [1.942, 5.473, -14.904], [-3.737, 2.36, -14.388], [-5.77, 4.301, -14.205], [0.112, 3.827, -14.212], [4.243, 5.573, -14.209], [-1.682, 6.022, -14.192], [-1.708, 2.34, -12.969], [-7.596, 2.705, -12.875], [0.099, 5.606, -12.678], [-4.329, 3.517, -12.585], [1.544, 3.157, -12.588], [3.286, 4.522, -12.468], [-3.033, 5.368, -12.408], [-1.532, 7.988, -10.467], [-1.571, 2.632, -10.478], [-4.602, 2.736, -10.422], [-0.034, 5.335, -10.444], [1.516, 2.698, -10.352], [3.097, 5.271, -10.348], [-3.029, 5.333, -10.224], [1.547, 6.23, -9.853], [-6.167, 3.568, -9.806], [-1.527, 0.874, -9.806], [-0.042, 3.554, -9.799], [-1.508, 6.254, -9.722], [-3.054, 3.537, -9.728], [3.071, 3.52, -9.676], [1.542, 6.224, -7.907], [-6.155, 3.555, -7.887], [-0.023, 3.554, -7.89], [-1.53, 0.885, -7.889], [-1.521, 6.234, -7.848], [-3.066, 3.537, -7.849], [3.071, 3.542, -7.819], [-0.001, 1.779, -7.264], [1.522, 4.447, -7.268], [0.016, 7.114, -7.254], [-3.069, 1.762, -7.257], [-1.54, 4.448, -7.243], [4.619, 4.445, -7.241], [-4.615, 4.425, -7.24], [-0.001, 1.778, -5.358], [1.529, 4.444, -5.359], [-4.616, 4.433, -5.346], [4.616, 4.444, -5.347], [-3.075, 1.768, -5.354], [-1.538, 4.441, -5.348], [0.008, 7.108, -5.352], [-6.155, 3.553, -4.724], [3.072, 3.553, -4.731], [-3.075, 3.547, -4.726], [-1.534, 6.218, -4.726], [-1.536, 0.89, -4.724], [-0.001, 3.552, -4.726], [1.539, 6.214, -4.725], [-6.152, 3.552, -2.832], [3.076, 3.552, -2.832], [-3.076, 3.552, -2.832], [-1.538, 6.215, -2.832], [-1.538, 0.888, -2.832], [0.0, 3.552, -2.832], [1.538, 6.215, -2.832], [-4.614, 2.664, -2.209], [-3.076, 5.327, -2.209], [-1.538, 2.664, -2.209], [0.0, 5.327, -2.209], [0.0, 0.0, -2.209], [1.538, 2.664, -2.209], [3.076, 5.327, -2.209], [-4.614, 2.664, -0.315], [-3.076, 5.327, -0.315], [-1.538, 2.664, -0.315], [0.0, 5.327, -0.315], [0.0, 0.0, -0.315], [1.538, 2.664, -0.315], [3.076, 5.327, -0.315], [-6.152, 3.552, 0.315], [3.076, 3.552, 0.315], [-3.076, 3.552, 0.315], [-1.538, 6.215, 0.315], [-1.538, 0.888, 0.315], [0.0, 3.552, 0.315], [1.538, 6.215, 0.315], [-6.152, 3.552, 2.203], [3.076, 3.552, 2.203], [-3.076, 3.552, 2.203], [-1.538, 6.215, 2.203], [-1.538, 0.888, 2.203], [0.0, 3.552, 2.203], [1.538, 6.215, 2.203], [0.0, 1.776, 2.826], [1.538, 4.44, 2.826], [-4.614, 4.44, 2.826], [4.614, 4.44, 2.826], [-3.076, 1.776, 2.826], [-1.538, 4.44, 2.826], [0.0, 7.103, 2.826], [0.006, 1.773, 4.726], [1.542, 4.457, 4.732], [-4.618, 4.439, 4.729], [4.61, 4.436, 4.714], [-3.077, 1.772, 4.726], [-1.542, 4.432, 4.709], [0.014, 7.11, 4.737], [-6.147, 3.557, 5.39], [3.069, 3.554, 5.357], [-3.083, 3.541, 5.341], [-1.533, 6.21, 5.305], [-1.538, 0.879, 5.339], [0.005, 3.557, 5.321], [1.55, 6.232, 5.413], [-1.534, 6.203, 7.165], [0.002, 3.565, 7.192], [-3.085, 3.532, 7.232], [-1.531, 0.868, 7.225], [3.062, 3.54, 7.255], [-6.154, 3.568, 7.315], [1.545, 6.241, 7.367], [-3.066, 5.299, 7.77], [-1.526, 2.651, 7.779], [-0.02, 5.333, 7.836], [-1.545, 7.954, 7.818], [3.109, 5.307, 7.92], [1.502, 2.701, 7.913], [-4.606, 2.719, 8.009], [-1.289, 2.784, 9.61], [-2.916, 5.381, 9.623], [-1.762, 7.624, 9.646], [-0.172, 5.189, 9.721], [3.34, 5.057, 9.825], [1.237, 2.947, 9.842], [-4.619, 3.16, 9.965], [-4.504, 5.402, 11.309], [-0.72, 1.23, 11.347], [1.526, 4.925, 11.403], [-0.328, 7.076, 11.397], [-2.583, 3.441, 11.388], [-4.264, 1.794, 11.886], [-6.194, 3.932, 11.95], [-2.157, 5.572, 12.089], [-0.339, 3.422, 12.07], [3.709, 5.014, 12.154], [-2.068, 1.919, 13.162], [-1.692, 7.763, 13.221], [1.926, 3.488, 13.222], [-3.936, 4.031, 13.205], [0.113, 5.637, 13.24], [-5.64, 2.509, 13.93], [-3.514, 6.227, 13.923], [0.18, 1.975, 13.915], [2.343, 5.7, 13.938], [-1.67, 4.118, 13.936], [3.798, 5.104, 15.583], [-0.205, 3.502, 15.572], [-4.192, 1.908, 15.572], [-2.04, 5.645, 15.582], [-6.047, 4.035, 15.564], [-0.735, 1.176, 15.932], [1.42, 4.901, 15.94], [-2.585, 3.309, 15.935], [-0.419, 7.047, 15.93], [-4.431, 5.432, 15.943], [2.876, 4.3, 17.603], [-1.127, 2.703, 17.601], [1.028, 6.43, 17.606], [-2.969, 4.835, 17.601], [-6.969, 3.239, 17.604], [1.109, 2.774, 18.282], [-2.89, 1.175, 18.277], [-0.735, 4.905, 18.279], [-4.737, 3.307, 18.282], [-2.581, 7.038, 18.277], [1.503, 4.98, 19.478], [-2.496, 3.378, 19.477], [-0.343, 7.107, 19.472], [-4.342, 5.513, 19.479], [-0.648, 1.25, 19.476], [-0.26, 3.454, 20.163], [-4.263, 1.854, 20.169], [-2.108, 5.578, 20.163], [-6.102, 3.982, 20.168], [3.738, 5.054, 20.164], [-2.803, 1.255, 21.819], [-0.651, 4.983, 21.823], [-4.647, 3.382, 21.824], [-2.498, 7.104, 21.82], [1.197, 2.85, 21.823], [-1.191, 2.646, 22.168], [0.959, 6.387, 22.183], [-3.026, 4.774, 22.175], [-7.035, 3.164, 22.179], [2.804, 4.254, 22.176], [2.416, 5.789, 23.845], [-1.576, 4.165, 23.843], [-5.578, 2.578, 23.87], [-3.431, 6.308, 23.828], [0.266, 2.026, 23.8], [0.65, 4.247, 24.537], [-3.334, 2.642, 24.585], [-1.215, 6.376, 24.59], [-5.182, 4.79, 24.489], [4.667, 5.827, 24.526]]}}, {"contact_face": "(001)", "contact_strains_percent": [6.6, -5.7], "area_angstrom2": 73.7, "formula": "C72Cr36P70Si80", "electron_barrier_eV": 1.3, "hole_barrier_eV": 1.83, "interface_energy_J_per_m2": 1.93, "rough_electron_barrier_at_the_opposite_face_eV": 0.46, "k_mesh": [4, 4, 1], "largest_force_eV_per_angstrom": 0.113, "relaxation_settled": true, "thickest_mixed_layer_angstrom": 0.5, "contact_atoms": 106, "contact_atoms_over_3.6_angstrom_from_the_semiconductors": 78, "structure_from_the_learned_potential": {"lattice_angstrom": [[6.152, 5.327, 0.0], [-4.614, 7.991, 0.0], [1.696, 0.228, 40.543]], "species": ["P", "P", "P", "P", "P", "P", "Cr", "Cr", "Cr", "Cr", "Cr", "Cr", "P", "P", "P", "P", "P", "P", "P", "P", "P", "Si", "Si", "Si", "Si", "Si", "Si", "Si", "Si", "Si", "C", "C", "C", "C", "C", "C", "C", "C", "C", "Si", "Si", "Si", "Si", "Si", "Si", "Si", "Si", "Si", "C", "C", "C", "C", "C", "C", "C", "C", "C", "Si", "Si", "Si", "Si", "Si", "Si", "Si", "Si", "Si", "C", "C", "C", "C", "C", "C", "C", "C", "C", "Si", "Si", "Si", "Si", "Si", "Si", "Si", "Si", "Si", "C", "C", "C", "C", "C", "C", "C", "C", "C", "Si", "Si", "Si", "Si", "Si", "Si", "Si", "Si", "Si", "C", "C", "C", "C", "C", "C", "C", "C", "C", "Si", "Si", "Si", "Si", "Si", "Si", "Si", "Si", "Si", "C", "C", "C", "C", "C", "C", "C", "C", "C", "Si", "Si", "Si", "Si", "Si", "Si", "Si", "Si", "Si", "C", "C", "C", "C", "C", "C", "C", "C", "C", "Si", "Si", "Si", "Si", "Si", "Si", "Si", "Si", "Si", "C", "C", "C", "C", "C", "C", "C", "C", "C", "P", "Si", "Si", "Si", "Si", "Si", "Si", "Si", "Si", "Cr", "Cr", "Cr", "Cr", "Cr", "Cr", "P", "P", "P", "P", "P", "P", "P", "P", "P", "P", "P", "P", "Cr", "Cr", "Cr", "Cr", "Cr", "Cr", "P", "P", "P", "P", "P", "P", "P", "P", "P", "P", "P", "P", "Cr", "Cr", "Cr", "Cr", "Cr", "Cr", "P", "P", "P", "P", "P", "P", "P", "P", "P", "P", "P", "P", "Cr", "Cr", "Cr", "Cr", "Cr", "Cr", "P", "P", "P", "P", "P", "P", "P", "P", "P", "P", "P", "P", "Cr", "Cr", "Cr", "Cr", "Cr", "Cr", "P", "P", "P", "P", "P", "P"], "cartesian_positions_angstrom": [[3.559, 7.824, -15.016], [0.729, 7.412, -15.002], [0.18, 2.941, -15.006], [3.113, 3.421, -14.959], [-2.165, 7.099, -14.935], [1.251, 11.91, -14.883], [4.1, 5.392, -14.441], [0.702, 0.709, -14.448], [-1.191, 9.141, -14.291], [1.279, 4.839, -14.275], [-1.535, 4.482, -14.201], [1.797, 9.391, -14.194], [1.705, 2.418, -12.991], [-3.075, 5.367, -12.682], [5.476, 6.09, -12.68], [2.683, 5.672, -12.661], [-0.165, 5.608, -12.636], [0.171, 9.774, -12.596], [2.384, 7.873, -12.455], [-0.856, 7.81, -12.446], [-1.572, 2.851, -12.409], [1.555, 2.625, -10.535], [6.056, 5.382, -10.475], [0.017, 10.573, -10.431], [-3.072, 5.314, -10.406], [3.031, 5.345, -10.407], [-0.008, 5.333, -10.367], [-1.5, 7.955, -10.326], [1.61, 8.001, -10.293], [-1.53, 2.74, -10.222], [3.085, 3.526, -9.912], [1.512, 11.563, -9.896], [-3.097, 8.854, -9.887], [0.074, 3.555, -9.782], [-1.548, 6.191, -9.751], [4.562, 6.242, -9.753], [1.523, 6.214, -9.741], [0.028, 8.858, -9.697], [3.086, 8.929, -9.641], [3.076, 3.541, -7.926], [-3.09, 8.876, -7.919], [1.527, 11.552, -7.916], [0.036, 3.554, -7.862], [4.592, 6.219, -7.853], [-1.537, 6.207, -7.849], [1.536, 6.218, -7.838], [0.012, 8.88, -7.825], [3.08, 8.904, -7.786], [4.605, 4.433, -7.292], [-1.553, 9.766, -7.293], [-3.087, 7.105, -7.291], [-0.0, 1.771, -7.28], [1.563, 4.436, -7.263], [1.534, 9.796, -7.235], [-0.003, 7.1, -7.234], [-1.508, 4.44, -7.233], [3.067, 7.111, -7.229], [4.61, 4.435, -5.363], [0.002, 1.773, -5.358], [1.548, 4.436, -5.349], [1.535, 9.783, -5.336], [-3.082, 7.107, -5.362], [-1.546, 9.77, -5.364], [3.074, 7.104, -5.333], [-1.526, 4.442, -5.335], [-0.002, 7.103, -5.336], [1.536, 11.554, -4.727], [-3.076, 8.879, -4.735], [3.079, 3.549, -4.731], [3.076, 8.885, -4.724], [-1.544, 6.22, -4.726], [-0.005, 8.884, -4.73], [4.615, 6.212, -4.733], [0.008, 3.548, -4.727], [1.536, 6.212, -4.722], [1.538, 11.543, -2.832], [-3.076, 8.879, -2.832], [3.076, 3.552, -2.832], [3.076, 8.879, -2.832], [-1.538, 6.215, -2.832], [0.0, 8.879, -2.832], [4.614, 6.215, -2.832], [0.0, 3.552, -2.832], [1.538, 6.215, -2.832], [-3.076, 5.327, -2.209], [-1.538, 7.991, -2.209], [0.0, 10.655, -2.209], [-1.538, 2.664, -2.209], [0.0, 5.327, -2.209], [1.538, 7.991, -2.209], [0.0, 0.0, -2.209], [1.538, 2.664, -2.209], [3.076, 5.327, -2.209], [-3.076, 5.327, -0.315], [-1.538, 7.991, -0.315], [0.0, 10.655, -0.315], [-1.538, 2.664, -0.315], [0.0, 5.327, -0.315], [1.538, 7.991, -0.315], [0.0, 0.0, -0.315], [1.538, 2.664, -0.315], [3.076, 5.327, -0.315], [1.538, 11.543, 0.315], [-3.076, 8.879, 0.315], [3.076, 3.552, 0.315], [3.076, 8.879, 0.315], [-1.538, 6.215, 0.315], [0.0, 8.879, 0.315], [4.614, 6.215, 0.315], [0.0, 3.552, 0.315], [1.538, 6.215, 0.315], [1.538, 11.543, 2.203], [-3.076, 8.879, 2.203], [3.076, 3.552, 2.203], [3.076, 8.879, 2.203], [-1.538, 6.215, 2.203], [0.0, 8.879, 2.203], [4.614, 6.215, 2.203], [0.0, 3.552, 2.203], [1.538, 6.215, 2.203], [4.614, 4.44, 2.826], [0.0, 1.776, 2.826], [1.538, 4.44, 2.826], [1.538, 9.767, 2.826], [-3.076, 7.103, 2.826], [-1.538, 9.767, 2.826], [3.076, 7.103, 2.826], [-1.538, 4.44, 2.826], [0.0, 7.103, 2.826], [4.622, 4.441, 4.73], [-0.009, 1.771, 4.724], [1.548, 4.429, 4.711], [1.542, 9.78, 4.719], [-3.079, 7.111, 4.724], [-1.552, 9.769, 4.716], [3.079, 7.097, 4.721], [-1.54, 4.441, 4.713], [0.002, 7.094, 4.702], [1.547, 11.56, 5.392], [-3.094, 8.88, 5.382], [3.092, 3.549, 5.37], [3.071, 8.875, 5.355], [-1.539, 6.22, 5.343], [-0.006, 8.878, 5.301], [4.611, 6.208, 5.388], [0.002, 3.552, 5.336], [1.543, 6.199, 5.338], [-0.024, 8.872, 7.145], [0.006, 3.562, 7.207], [1.541, 6.168, 7.212], [-1.545, 6.231, 7.222], [3.08, 8.872, 7.238], [3.12, 3.546, 7.262], [-3.109, 8.889, 7.288], [4.6, 6.213, 7.298], [1.558, 11.565, 7.305], [1.503, 7.942, 7.788], [1.56, 2.688, 7.842], [-1.514, 2.668, 7.842], [-0.017, 5.343, 7.834], [-1.564, 8.017, 7.838], [-3.054, 5.322, 7.864], [0.057, 10.608, 7.861], [3.064, 5.315, 7.925], [6.125, 5.357, 8.021], [1.044, 7.959, 9.546], [1.67, 2.896, 9.682], [0.39, 10.205, 9.682], [-1.456, 2.962, 9.71], [-0.109, 5.256, 9.717], [-1.245, 8.02, 9.714], [-2.885, 5.121, 9.73], [2.857, 5.222, 9.86], [5.912, 5.621, 9.989], [-1.205, 10.551, 11.402], [1.239, 6.488, 11.401], [-1.623, 6.237, 11.452], [1.69, 11.073, 11.463], [4.071, 6.793, 11.47], [0.592, 2.062, 11.518], [-3.406, 7.711, 11.963], [2.283, 8.506, 11.989], [4.524, 4.517, 11.996], [1.648, 4.096, 12.115], [-1.139, 3.637, 12.133], [-0.592, 8.183, 12.13], [-0.116, 5.814, 13.202], [-2.436, 9.764, 13.207], [0.41, 10.272, 13.213], [-2.942, 5.42, 13.223], [2.697, 6.213, 13.229], [-0.654, 1.312, 13.286], [0.94, 7.811, 13.895], [3.201, 3.79, 13.927], [3.72, 8.254, 13.928], [1.423, 12.281, 13.925], [-1.895, 7.397, 13.933], [0.367, 3.367, 13.952], [1.661, 4.344, 15.572], [-0.613, 8.355, 15.564], [-1.17, 3.918, 15.576], [4.478, 4.788, 15.56], [-3.449, 7.919, 15.564], [2.181, 8.806, 15.561], [-1.64, 6.084, 15.923], [0.654, 2.077, 15.936], [1.69, 10.974, 15.919], [1.185, 6.513, 15.924], [3.984, 6.954, 15.928], [-1.129, 10.51, 15.93], [1.93, 3.048, 17.584], [-0.367, 7.049, 17.578], [-0.897, 2.606, 17.584], [0.138, 11.488, 17.582], [-3.191, 6.607, 17.58], [2.441, 7.494, 17.581], [-2.157, 8.612, 18.256], [0.142, 4.615, 18.255], [5.784, 5.504, 18.256], [0.66, 9.06, 18.259], [3.473, 9.503, 18.259], [2.964, 5.058, 18.256], [0.638, 2.289, 19.406], [-1.66, 6.287, 19.404], [3.968, 7.171, 19.407], [-1.153, 10.725, 19.405], [1.668, 11.172, 19.405], [1.155, 6.728, 19.406], [-3.451, 7.846, 20.078], [-1.157, 3.851, 20.083], [4.486, 4.74, 20.077], [-0.631, 8.292, 20.085], [2.181, 8.735, 20.089], [1.663, 4.296, 20.077], [0.115, 4.831, 21.735], [-2.178, 8.827, 21.73], [3.456, 9.711, 21.74], [2.93, 5.27, 21.73], [5.761, 5.713, 21.726], [0.638, 9.278, 21.735], [-3.173, 6.536, 22.082], [-0.901, 2.544, 22.084], [0.149, 11.439, 22.083], [-0.361, 6.992, 22.099], [2.438, 7.433, 22.099], [1.929, 3.002, 22.081], [0.364, 3.523, 23.723], [-1.91, 7.52, 23.738], [3.709, 8.404, 23.764], [3.199, 3.97, 23.731], [1.438, 12.397, 23.705], [0.891, 7.991, 23.769], [0.903, 1.117, 24.36], [-1.377, 5.08, 24.487], [4.208, 5.96, 24.43], [-0.882, 9.581, 24.336], [1.95, 9.991, 24.474], [1.405, 5.5, 24.477]]}, "structure_relaxed_in_r2scan": {"lattice_angstrom": [[6.152, 5.327, 0.0], [-4.614, 7.991, 0.0], [1.736, 0.16, 40.497]], "species": ["P", "P", "P", "P", "P", "P", "Cr", "Cr", "Cr", "Cr", "Cr", "Cr", "P", "P", "P", "P", "P", "P", "P", "P", "P", "Si", "Si", "Si", "Si", "Si", "Si", "Si", "Si", "Si", "C", "C", "C", "C", "C", "C", "C", "C", "C", "Si", "Si", "Si", "Si", "Si", "Si", "Si", "Si", "Si", "C", "C", "C", "C", "C", "C", "C", "C", "C", "Si", "Si", "Si", "Si", "Si", "Si", "Si", "Si", "Si", "C", "C", "C", "C", "C", "C", "C", "C", "C", "Si", "Si", "Si", "Si", "Si", "Si", "Si", "Si", "Si", "C", "C", "C", "C", "C", "C", "C", "C", "C", "Si", "Si", "Si", "Si", "Si", "Si", "Si", "Si", "Si", "C", "C", "C", "C", "C", "C", "C", "C", "C", "Si", "Si", "Si", "Si", "Si", "Si", "Si", "Si", "Si", "C", "C", "C", "C", "C", "C", "C", "C", "C", "Si", "Si", "Si", "Si", "Si", "Si", "Si", "Si", "Si", "C", "C", "C", "C", "C", "C", "C", "C", "C", "Si", "Si", "Si", "Si", "Si", "Si", "Si", "Si", "Si", "C", "C", "C", "C", "C", "C", "C", "C", "C", "P", "Si", "Si", "Si", "Si", "Si", "Si", "Si", "Si", "Cr", "Cr", "Cr", "Cr", "Cr", "Cr", "P", "P", "P", "P", "P", "P", "P", "P", "P", "P", "P", "P", "Cr", "Cr", "Cr", "Cr", "Cr", "Cr", "P", "P", "P", "P", "P", "P", "P", "P", "P", "P", "P", "P", "Cr", "Cr", "Cr", "Cr", "Cr", "Cr", "P", "P", "P", "P", "P", "P", "P", "P", "P", "P", "P", "P", "Cr", "Cr", "Cr", "Cr", "Cr", "Cr", "P", "P", "P", "P", "P", "P", "P", "P", "P", "P", "P", "P", "Cr", "Cr", "Cr", "Cr", "Cr", "Cr", "P", "P", "P", "P", "P", "P"], "cartesian_positions_angstrom": [[3.584, 7.833, -15.031], [0.783, 7.357, -15.033], [0.21, 2.987, -15.014], [3.157, 3.443, -15.004], [-2.185, 7.147, -14.94], [1.244, 11.899, -14.948], [4.105, 5.425, -14.424], [0.676, 0.752, -14.464], [-1.174, 9.166, -14.272], [1.278, 4.933, -14.241], [-1.532, 4.467, -14.179], [1.788, 9.362, -14.183], [1.726, 2.402, -13.058], [-3.121, 5.464, -12.71], [5.535, 6.067, -12.666], [2.711, 5.68, -12.655], [-0.207, 5.626, -12.644], [0.196, 9.907, -12.63], [2.353, 7.873, -12.469], [-0.828, 7.825, -12.448], [-1.572, 2.826, -12.443], [1.556, 2.618, -10.55], [6.071, 5.371, -10.478], [0.025, 10.591, -10.435], [-3.078, 5.306, -10.426], [3.033, 5.345, -10.405], [-0.014, 5.337, -10.381], [-1.499, 7.957, -10.348], [1.596, 8.0, -10.313], [-1.542, 2.735, -10.251], [3.082, 3.529, -9.893], [1.52, 11.561, -9.864], [-3.089, 8.855, -9.863], [0.064, 3.552, -9.787], [-1.549, 6.193, -9.743], [4.567, 6.242, -9.748], [1.519, 6.212, -9.732], [0.025, 8.868, -9.694], [3.081, 8.92, -9.637], [3.078, 3.538, -7.928], [-3.085, 8.872, -7.922], [1.53, 11.546, -7.918], [0.033, 3.551, -7.877], [4.589, 6.218, -7.864], [-1.542, 6.205, -7.859], [1.532, 6.218, -7.847], [0.014, 8.88, -7.834], [3.076, 8.9, -7.799], [4.607, 4.432, -7.281], [-1.55, 9.763, -7.278], [-3.088, 7.102, -7.275], [-0.001, 1.768, -7.274], [1.56, 4.434, -7.259], [1.534, 9.791, -7.22], [-0.006, 7.099, -7.232], [-1.512, 4.436, -7.23], [3.066, 7.109, -7.221], [4.61, 4.435, -5.366], [0.002, 1.773, -5.363], [1.547, 4.435, -5.356], [1.536, 9.781, -5.337], [-3.08, 7.106, -5.363], [-1.544, 9.768, -5.365], [3.072, 7.1, -5.338], [-1.525, 4.439, -5.342], [-0.004, 7.1, -5.343], [1.536, 11.553, -4.724], [-3.076, 8.88, -4.732], [3.078, 3.549, -4.728], [3.078, 8.881, -4.721], [-1.544, 6.216, -4.723], [-0.004, 8.88, -4.726], [4.616, 6.213, -4.731], [0.009, 3.547, -4.724], [1.534, 6.21, -4.719], [1.538, 11.543, -2.832], [-3.076, 8.879, -2.832], [3.076, 3.552, -2.832], [3.076, 8.879, -2.832], [-1.538, 6.215, -2.832], [0.0, 8.879, -2.832], [4.614, 6.215, -2.832], [0.0, 3.552, -2.832], [1.538, 6.215, -2.832], [-3.076, 5.327, -2.209], [-1.538, 7.991, -2.209], [0.0, 10.655, -2.209], [-1.538, 2.664, -2.209], [0.0, 5.327, -2.209], [1.538, 7.991, -2.209], [0.0, 0.0, -2.209], [1.538, 2.664, -2.209], [3.076, 5.327, -2.209], [-3.076, 5.327, -0.315], [-1.538, 7.991, -0.315], [0.0, 10.655, -0.315], [-1.538, 2.664, -0.315], [0.0, 5.327, -0.315], [1.538, 7.991, -0.315], [0.0, 0.0, -0.315], [1.538, 2.664, -0.315], [3.076, 5.327, -0.315], [1.538, 11.543, 0.315], [-3.076, 8.879, 0.315], [3.076, 3.552, 0.315], [3.076, 8.879, 0.315], [-1.538, 6.215, 0.315], [0.0, 8.879, 0.315], [4.614, 6.215, 0.315], [0.0, 3.552, 0.315], [1.538, 6.215, 0.315], [1.538, 11.543, 2.203], [-3.076, 8.879, 2.203], [3.076, 3.552, 2.203], [3.076, 8.879, 2.203], [-1.538, 6.215, 2.203], [0.0, 8.879, 2.203], [4.614, 6.215, 2.203], [0.0, 3.552, 2.203], [1.538, 6.215, 2.203], [4.614, 4.44, 2.826], [0.0, 1.776, 2.826], [1.538, 4.44, 2.826], [1.538, 9.767, 2.826], [-3.076, 7.103, 2.826], [-1.538, 9.767, 2.826], [3.076, 7.103, 2.826], [-1.538, 4.44, 2.826], [0.0, 7.103, 2.826], [4.624, 4.447, 4.734], [-0.008, 1.768, 4.733], [1.547, 4.431, 4.722], [1.541, 9.78, 4.723], [-3.078, 7.103, 4.724], [-1.554, 9.774, 4.722], [3.076, 7.094, 4.733], [-1.537, 4.435, 4.72], [0.006, 7.092, 4.712], [1.546, 11.559, 5.382], [-3.09, 8.871, 5.364], [3.094, 3.559, 5.363], [3.07, 8.875, 5.345], [-1.535, 6.213, 5.335], [-0.01, 8.879, 5.293], [4.609, 6.21, 5.39], [0.007, 3.549, 5.342], [1.541, 6.198, 5.354], [-0.024, 8.874, 7.142], [0.013, 3.554, 7.227], [1.524, 6.173, 7.255], [-1.539, 6.201, 7.22], [3.072, 8.878, 7.232], [3.116, 3.56, 7.267], [-3.11, 8.863, 7.271], [4.597, 6.219, 7.318], [1.555, 11.568, 7.307], [1.494, 7.963, 7.782], [1.579, 2.66, 7.826], [-1.524, 2.681, 7.825], [-0.02, 5.322, 7.867], [-1.557, 7.988, 7.806], [-3.059, 5.321, 7.86], [0.043, 10.618, 7.833], [3.055, 5.32, 7.953], [6.121, 5.359, 8.014], [1.031, 8.091, 9.545], [1.83, 2.557, 9.648], [0.358, 10.298, 9.668], [-1.471, 3.031, 9.682], [-0.187, 5.187, 9.788], [-1.249, 7.876, 9.674], [-2.913, 5.165, 9.749], [2.91, 5.369, 9.929], [5.88, 5.656, 10.03], [-1.231, 10.74, 11.349], [1.217, 6.588, 11.306], [-1.663, 6.321, 11.401], [1.654, 11.19, 11.416], [4.078, 6.901, 11.417], [0.555, 2.214, 11.446], [-3.446, 7.808, 12.01], [2.238, 8.592, 12.026], [4.495, 4.645, 11.985], [1.629, 4.203, 12.058], [-1.17, 3.726, 12.146], [-0.636, 8.278, 12.122], [-0.146, 5.886, 13.146], [-2.438, 9.864, 13.144], [0.415, 10.359, 13.181], [-2.974, 5.48, 13.187], [2.671, 6.286, 13.175], [-0.66, 1.393, 13.257], [0.909, 7.861, 13.89], [3.195, 3.864, 13.901], [3.69, 8.316, 13.926], [1.406, 12.376, 13.928], [-1.922, 7.477, 13.922], [0.355, 3.434, 13.942], [1.662, 4.399, 15.546], [-0.635, 8.41, 15.548], [-1.176, 3.979, 15.555], [4.47, 4.854, 15.544], [-3.459, 7.985, 15.555], [2.16, 8.862, 15.545], [-1.651, 6.143, 15.866], [0.652, 2.142, 15.877], [1.68, 11.036, 15.861], [1.172, 6.571, 15.872], [3.975, 7.015, 15.879], [-1.131, 10.576, 15.868], [1.94, 3.104, 17.53], [-0.366, 7.099, 17.524], [-0.889, 2.658, 17.528], [0.145, 11.541, 17.53], [-3.186, 6.658, 17.529], [2.442, 7.55, 17.531], [-2.159, 8.648, 18.224], [0.145, 4.655, 18.222], [5.784, 5.541, 18.221], [0.657, 9.093, 18.222], [3.471, 9.54, 18.225], [2.966, 5.098, 18.226], [0.662, 2.304, 19.356], [-1.639, 6.302, 19.359], [3.993, 7.185, 19.358], [-1.128, 10.741, 19.356], [1.69, 11.187, 19.358], [1.178, 6.742, 19.361], [-3.433, 7.858, 20.066], [-1.132, 3.856, 20.064], [4.505, 4.749, 20.065], [-0.608, 8.293, 20.069], [2.204, 8.732, 20.074], [1.686, 4.305, 20.063], [0.15, 4.826, 21.706], [-2.149, 8.822, 21.711], [3.488, 9.706, 21.711], [2.964, 5.271, 21.713], [5.788, 5.709, 21.714], [0.669, 9.264, 21.716], [-3.139, 6.524, 22.021], [-0.859, 2.543, 22.023], [0.186, 11.431, 22.026], [-0.332, 6.981, 22.045], [2.475, 7.436, 22.04], [1.97, 3.005, 22.031], [0.406, 3.524, 23.672], [-1.862, 7.505, 23.655], [3.761, 8.388, 23.7], [3.252, 3.97, 23.688], [1.486, 12.366, 23.635], [0.948, 7.96, 23.723], [0.926, 1.111, 24.328], [-1.34, 5.058, 24.418], [4.238, 5.964, 24.407], [-0.846, 9.552, 24.304], [1.979, 9.971, 24.428], [1.425, 5.494, 24.425]]}}], "notes_on_the_results": {"notes": ["the search could add or remove atoms at the chemical potentials given, as if from a reservoir, and the interface energy includes what that gained; had the two crystals been their only source, with pure elements left over, the same cells would give 2.24 J/m², or less if those elements reacted in turn"]}, "run_times": ["structure search with the learned potential PET-MAD, 4 runs (156 to 258 atoms): 801 to 1,320 s each on 16 vCPUs (AMD EPYC, Intel Xeon).", "r²SCAN relaxation in our DFT code, 2 runs (206 to 258 atoms): 263 to 901 s each on 16 vCPUs (AMD EPYC, Intel Xeon).", "r²SCAN single point in our DFT code (206 atoms): 1,370 s on 16 vCPUs (Intel Xeon).", "r²SCAN single point in our DFT code (258 atoms): 323 s on 16 vCPUs (AMD EPYC)."]}